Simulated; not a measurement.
{"formula": "CoSc2O4", "space_group": "Fd-3m", "property": "electric field gradients and quadrupole couplings", "method": {"name": "r²SCAN+U (U = 2.3 eV on Co)", "program": "dft", "known_error": "In our tests on 74 crystals, none a known magnet or with a U, 83 quadrupole couplings lay typically 10% from the measured ones, but small ones can be far off, and in four salts with nearly degenerate d orbitals Fe's Mössbauer splittings were mostly 1.6 to 3 times too large."}, "notes": ["The gradients are for atoms at rest. Vzz is the tensor's principal value of largest size. A coupling is the size of eQVzz/h, for the isotope's tabulated quadrupole moment Q (Stone, IAEA, INDC(NDS)-0833, 2021).", "The gradients are those of the magnetic state, whose order, uneven filling of the orbitals or slight distortion can give a site a gradient or an asymmetry that the structure's symmetry forbids. Where it makes a site's atoms differ, the largest is given. An NQR line leaves out the hyperfine field of that order, which would split it.", "The remaining notes are on the crystal's structure and ground state.", "In our tests on oxides, the gap in r²SCAN with a U missed measured ones by 0.5 eV on average, and was about as often too wide as too narrow.", "r²SCAN+U can choose the wrong magnetic order, or give one to a crystal that really has none."], "caution": "The crystal's structure or ground state is in some doubt; see the notes after the results.", "values": {"sites": {"Co": {"Vzz_1e21_V_per_m2": -0.011, "asymmetry": 0.57, "isotope": "59Co", "quadrupole_coupling_size_MHz": 0.107, "highest_NQR_line_MHz": 0.022}, "Sc": {"Vzz_1e21_V_per_m2": -0.96, "asymmetry": 0.01, "Vzz_axis": "along ⟨111⟩", "isotope": "45Sc", "quadrupole_coupling_size_MHz": 5.1, "highest_NQR_line_MHz": 1.09}, "O": {"Vzz_1e21_V_per_m2": 3.61, "asymmetry": 0.0, "isotope": "17O", "quadrupole_coupling_size_MHz": 2.23, "highest_NQR_line_MHz": 0.67}}}, "structure": {"origin_choice": 2, "cell": {"a": 8.747}, "sites": [["Co", "8a", 0.125, 0.125, 0.125], ["Sc", "16d", 0.5, 0.5, 0.5], ["O", "32e", 0.2592, 0.2592, 0.2592]], "relaxed_in": "r²SCAN+U (U = 2.3 eV on Co)", "starting_structure": "a calculated one from the Open Quantum Materials Database"}, "ground_state": {"method": "r²SCAN+U", "program": "dft", "energy_above_hull_meV_per_atom": 35, "magnetic_order": "antiferromagnetic"}, "notes_on_the_results": {"notes": ["Among the atoms of Sc, Vzz lies along 4 different directions.", "The remaining notes are on the crystal's structure and ground state.", "The electrons with a U may settle in several states, and this is the lowest that a search found in this cell."]}, "run_times": {"this_property": ["r²SCAN+U single point with electric field gradients (28 atoms, 108 k-points, spin-polarised): 19 s on 16 vCPUs (AMD EPYC)."]}}